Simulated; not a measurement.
{"formula": "TiV2Co", "space_group": "Immm", "property": "relaxed structure and formation energy", "method": {"name": "r²SCAN", "program": "dft", "known_error": "On magnetic metals in our tests, it missed measured formation enthalpies by 0.08 eV per atom and volumes by 2% on average. Its competing phases and elements may have used any of our builds. Put on one zero, their energies agreed within 0.13 meV per atom in nine of ten, but about one magnetic run in fifty ended in another state."}, "notes": ["A learned potential took the relaxation's first steps, and DFT finished it. No distortion of lower symmetry was looked for, except any that an order of spins or orbitals brings, so the crystal may be unstable against one.", "The hull is built from a list of measured and predicted phases of these elements, in the same method. Most of those were relaxed by a learned potential and then loosely by DFT, which in a few left the potential's cell as it was.", "In our tests the cohesive energies of 22 transition metals missed by 0.4 eV per atom on average, and a compound carries its elements' errors in proportion.", "The states at the Fermi level are averaged over about 0.1 eV.", "The formation energy is relative to ω-Ti (lower in r²SCAN than its usual form), bcc V and ferromagnetic fcc Co (lower in r²SCAN than its usual form).", "Our list of phases has no other structure of this formula, so none was compared.", "r²SCAN puts the magnetic metals Cr, Fe and Co too low in energy beside many of their compounds, so one that has been made can seem unstable, most of all where that element is among its competing phases. In our tests, the formation energies of CoSb, Co₂P, Zr₂Co, HfCo₂, FeGe, FeSi and Cr₃Si lay about 0.1 to 0.2 eV per atom above measured ones, but those of Pt's alloys with Cr or Fe (CrPt₃, FePt, FePt₃ and Fe₃Pt) lay about as far below.", "r²SCAN can give a metal moments that are too large, or that the real one lacks, and can choose the wrong order."], "structure": {"cell": {"a": 2.979, "b": 4.051, "c": 8.792}, "sites": [["Ti", "2a", 0, 0, 0], ["V", "4j", 0.5, 0, 0.2593], ["Co", "2c", 0.5, 0.5, 0]], "relaxed_in": "r²SCAN", "before_relaxation": {"source": "a calculated one from the Alexandria database", "space_group": "Immm", "cell": {"a": 3.008, "b": 4.031, "c": 8.777}, "sites": [["Ti", "2a", 0, 0, 0], ["V", "4j", 0.5, 0, 0.2565], ["Co", "2c", 0.5, 0.5, 0]]}}, "values": {"formation_energy_eV_per_atom": -0.133, "energy_above_hull_meV_per_atom": 71, "cohesive_energy_eV_per_atom": 4.82, "band_gap_eV": 0.0, "states_at_fermi_level_per_eV_per_atom": 0.89, "unenhanced_sommerfeld_coefficient_mJ_per_K2_per_mol_of_atoms": 2.1, "density_g_per_cm3": 6.53, "volume_Å3_per_atom": 13.26, "magnetic_order": "ferromagnetic", "kind_of_order_is_decided_in_this_method": true, "net_moment_μB_per_formula_unit": 0.62, "dimensions_of_bonding": 3, "is_polar": false, "nearest_neighbours_Å": {"Ti–Co": 2.51, "V–V": 2.52}, "neighbours": {"Ti": "4 Co at 2.51 Å, 8 V (4 at 2.72 and 4 at 2.93 Å) and 2 Ti at 2.98 Å", "V": "6 V (4 at 2.52 and 2 at 2.98 Å), 4 Co (2 at 2.59 and 2 at 3.05 Å) and 4 Ti (2 at 2.72 and 2 at 2.93 Å)", "Co": "4 Ti at 2.51 Å, 8 V (4 at 2.59 and 4 at 3.05 Å) and 2 Co at 2.98 Å"}, "lowest_mixture_of_other_formulas": [{"formula": "TiCo", "space_group": "Pm-3m", "share_of_atoms": 0.5, "formation_energy_eV_per_atom": -0.408, "structure_is_from": "the Materials Project"}, {"formula": "V", "share_of_atoms": 0.5}], "energy_above_that_mixture_meV_per_atom": 71}, "run_times": {"relaxation_and_ground_state": ["The learned potential PET-OMat, first guess at the structure, which DFT may not use (4 atoms): 9 s on 4 vCPUs (Intel Xeon).", "r²SCAN single point, 10 runs: from 7 s (4 atoms, 960 k-points, light settings) to 27 s (8 atoms, 480 k-points, spin-polarised, light settings) on 4 vCPUs (AMD EPYC), summing to 2.6 min.", "r²SCAN single point, 9 runs (spin-polarised): from 12 s (8 atoms, 480 k-points, light settings) to 2.1 min (16 atoms, 1,152 k-points) on 16 vCPUs (AMD EPYC), summing to 5.0 min.", "r²SCAN relaxation, 5 runs (spin-polarised): from 12 s (4 atoms, 960 k-points, 6 steps) to 67 s (16 atoms, 210 k-points, 7 steps) on 16 vCPUs (AMD EPYC), summing to 2.8 min.", "r²SCAN single point with band energies (4 atoms, 4,608 k-points, bands at 596 k-points, spin-polarised): 22 s on 16 vCPUs (AMD EPYC).", "Together these used 2.3 vCPU-hours."]}}